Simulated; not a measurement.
{"material": "amorphous SiO₂/largely crystalline HfO₂ with an oxide layer of Be, at 10.9×10¹⁴ cations/cm²", "family": "thinner and thicker dipole layers between amorphous silica and largely crystalline hafnia", "design": {"dopant": "Be", "codopant": null, "share": 50, "cations": 12}, "added_cations_1e14_per_cm2": {"Be": 10.88}, "method": "Learned potentials made this structure. NEP89 quenched the two films, and PET-MAD relaxed them, and then, with every mass set to 25 u, melted the middle of the stack at 5000 K, held it at 3200 K for 4.5 ps, cooled it to 1400 K in 9 ps and then to 100 K, and relaxed it. r²SCAN at 500 eV (PAW, Γ point, dipole correction) then relaxed it for up to 12 steps, towards 0.12 eV/Å. Atoms tagged 0 stayed where the potentials put them, and those tagged 2 moved as one body. The undoped stacks' and crystalline oxides' values were calculated beforehand in the DFT code, with the same PAW files. A threshold shift is the vacuum step of a blank, which is the same stack with a layer of HfO₂, less this stack's. The blank's layer has as many cations as this one. What HSE06 adds to the blank is taken from a blank with eight. No cell was tested for whether bonds still join the silica to the hafnia.", "check_against_measurements": "At this dose the method failed its check. With La, Al and Y, mean shifts from the blank were 0.37 V off, where predicting no shift gives 0.29, though the three came out in the measured order. From the stack with no layer, which wasn't the check's zero, they were 0.20 V off. The measured values were interpolated or scaled from other doses, and the other elements and quantities are unchecked at this one. No measured shift was compared for Be.", "limits": "There is no silicon channel, gate metal or fixed charge, and the layer was put at the interface by hand. The potentials have no explicit long-range electrostatics. PET-MAD's energies favour large dipoles more than r²SCAN's do, so it probably exaggerates differences between layers. The slab's free faces can set its gap. The melt's height is fixed by an assumed volume for each oxide, which the added thickness mostly repeats.", "note": "This is one small glass. Its step scatters from glass to glass by 0.6 to 1.2 V, depending on the layer, so only the mean of many is a prediction. A state's shares are as the DFT code divides it among the atoms, and another division would give other shares.", "zero_of_the_shifts": "The blank only adds HfO₂ to HfO₂, which should shift nothing, yet its vacuum step lies 0.41 ± 0.05 V from that of the stack with no layer, for an unknown cause. So the zero of these shifts is unsure by about that much, and those from the blank were mostly more negative than the measured ones. This layer's mean shift is negative from the blank and positive from the stack with no layer, so the calculation doesn't show which way it moves a threshold.", "threshold_shift_of_all_cells_V": {"mean": -0.054, "standard_error": 0.084, "cells": 128, "mean_from_the_stack_with_no_layer": 0.356}, "r2SCAN": {"vacuum_step_hafnia_less_silica_eV": -0.997, "slab_gap_eV": 4.076, "highest_filled_state_shares": {"O": 0.93, "Si": 0.0, "Hf": 0.04, "Be": 0.03}, "lowest_empty_state_shares": {"O": 0.37, "Si": 0.0, "Hf": 0.62, "Be": 0.0}, "threshold_shift_V": -0.863, "largest_force_left_eV_per_angstrom": 0.069, "dopants": {"Be": {"effective_coordination_number": 3.24, "oxygen_bond_angstrom": 1.592, "share_of_its_oxygens_on_Si": 0.31, "share_of_its_oxygens_on_Hf": 0.69}}, "Si_O_Si_bridges": 45, "oxygens_on_one_Si": 6, "O_O_bonds": 0}, "structure_from_the_learned_potentials": {"cell_angstrom": [10.5, 10.5, 28.0], "elements": "O Si O O O O Si O O O Si O O Si O O Si Si Si O O Si O O O Si Si O Si O O O Si O O Si Si O O Si O Si O Si O O O O Si Si O O Si O O Si O O Si O O O O O O O Si O O O Si O O O Hf O O O O O Hf O O Hf O O Hf O O O Hf O O O Hf O O O Hf O Hf O O O O O O O O O O O Hf O O Hf Hf Hf O O Hf O O Hf Hf Hf Hf Hf Hf Hf O O O Hf Hf Hf O O O O O O Hf O O Be Be Be O Be O O Be Be O Be O O O Be Be O Be O Be O O Be", "tags": "010010001011001101110100101100110100100110001000000100100001011101101111112212221112112212212112212111222112122222112122222121222111111121111212111111111111111111111111", "positions_angstrom": [[7.891, 5.193, 6.337], [9.258, 2.084, 10.563], [6.822, 0.282, 8.067], [1.609, 0.13, 8.018], [1.914, 1.44, 10.257], [0.536, 1.276, 5.896], [8.693, 3.921, 7.002], [8.406, 7.182, 8.039], [4.754, 0.154, 14.047], [0.491, 7.145, 7.931], [8.939, 4.818, 10.041], [7.821, 1.888, 9.866], [2.058, 3.404, 5.388], [9.74, 7.282, 8.977], [9.896, 6.094, 10.056], [6.903, 8.691, 9.952], [4.563, 2.6, 8.276], [2.477, 7.331, 11.82], [3.626, 3.853, 10.766], [7.458, 5.291, 10.356], [5.439, 8.671, 7.771], [9.957, 8.459, 11.677], [3.94, 5.146, 5.249], [1.858, 6.798, 5.658], [2.956, 4.872, 9.725], [4.308, 0.776, 5.947], [5.994, 5.716, 10.715], [10.068, 9.64, 12.837], [6.03, 9.64, 8.921], [7.02, 7.79, 5.864], [5.885, 9.38, 12.302], [3.3, 8.539, 12.633], [7.302, 1.797, 8.333], [9.886, 8.586, 10.009], [4.41, 7.724, 5.503], [0.564, 7.515, 6.335], [6.849, 8.295, 11.525], [9.622, 7.086, 5.707], [4.414, 2.258, 5.199], [2.328, 1.531, 11.81], [0.862, 7.618, 11.915], [1.221, 1.483, 8.82], [6.127, 2.892, 8.374], [3.434, 6.524, 5.985], [5.098, 4.435, 11.264], [3.928, 3.719, 7.322], [5.436, 10.142, 5.59], [4.317, 1.161, 7.539], [8.194, 6.815, 6.458], [3.628, 3.622, 5.733], [8.135, 2.38, 7.049], [2.973, 5.899, 12.419], [0.884, 2.815, 6.317], [3.536, 6.479, 7.595], [10.172, 1.511, 9.331], [1.424, 10.497, 6.396], [8.848, 4.271, 8.562], [2.868, 0.084, 5.659], [5.616, 8.594, 6.154], [9.624, 3.653, 10.89], [0.703, 9.109, 6.077], [6.022, 6.902, 11.804], [2.851, 3.096, 11.952], [5.127, 0.028, 9.891], [10.112, 3.799, 6.228], [4.122, 2.552, 9.845], [3.584, 6.306, 9.192], [1.507, 2.741, 7.833], [5.188, 6.214, 9.424], [8.382, 8.008, 12.015], [4.335, 9.764, 12.708], [2.921, 7.395, 10.213], [0.719, 5.314, 16.956], [6.528, 5.81, 19.14], [10.076, 0.557, 21.272], [8.329, 9.941, 20.985], [9.996, 6.055, 19.17], [6.577, 9.619, 22.797], [8.327, 7.218, 20.793], [8.324, 1.968, 20.786], [7.117, 9.309, 16.606], [7.336, 3.909, 12.579], [8.373, 6.397, 16.792], [4.826, 8.472, 22.374], [10.155, 0.894, 19.062], [5.384, 10.356, 17.085], [1.325, 8.474, 22.378], [1.325, 4.695, 20.988], [6.563, 0.904, 19.176], [4.825, 9.942, 20.982], [8.325, 3.219, 22.372], [3.079, 2.998, 18.21], [8.326, 4.693, 20.985], [5.013, 4.194, 13.748], [8.206, 6.882, 18.682], [3.077, 1.926, 22.741], [3.08, 7.178, 22.75], [5.43, 8.009, 16.354], [6.576, 5.806, 21.276], [3.027, 0.54, 19.054], [5.357, 3.706, 15.631], [9.061, 3.341, 17.89], [4.824, 4.694, 20.986], [6.572, 7.178, 22.745], [6.575, 1.927, 22.739], [3.113, 5.732, 19.168], [8.004, 0.732, 16.778], [4.822, 7.219, 20.79], [9.948, 4.278, 14.633], [4.824, 1.968, 20.785], [10.072, 1.925, 22.744], [1.325, 9.943, 20.985], [3.075, 0.557, 21.27], [1.322, 7.221, 20.795], [7.433, 3.863, 15.505], [4.84, 4.833, 18.619], [8.327, 8.471, 22.376], [8.489, 3.085, 13.806], [3.074, 9.62, 22.798], [1.322, 1.97, 20.788], [4.824, 3.219, 22.371], [10.077, 9.618, 22.801], [10.073, 7.176, 22.754], [1.522, 1.728, 18.63], [10.075, 5.809, 21.279], [9.228, 4.677, 16.426], [1.324, 3.221, 22.374], [6.578, 0.556, 21.27], [3.074, 5.809, 21.278], [1.575, 8.651, 16.117], [7.108, 1.523, 14.31], [0.942, 7.332, 14.831], [0.865, 8.354, 17.925], [8.376, 1.648, 18.528], [1.359, 6.557, 18.486], [4.805, 1.434, 18.321], [6.575, 4.367, 22.799], [5.736, 3.174, 17.917], [8.228, 9.535, 14.948], [0.309, 9.986, 15.419], [1.356, 1.751, 16.593], [10.075, 4.366, 22.801], [1.966, 5.673, 15.332], [3.074, 4.367, 22.801], [1.287, 1.176, 12.922], [4.139, 0.466, 15.461], [0.366, 1.03, 15.543], [4.477, 6.741, 16.068], [9.657, 1.38, 14.58], [8.227, 0.724, 15.145], [5.633, 1.913, 12.104], [2.988, 3.959, 15.625], [4.913, 1.167, 10.889], [2.779, 2.71, 16.466], [3.839, 6.367, 14.7], [5.976, 1.139, 13.385], [3.258, 9.748, 15.975], [7.902, 8.746, 18.254], [5.08, 5.386, 16.739], [10.28, 0.793, 12.977], [4.098, 5.5, 13.482], [2.771, 6.927, 16.797], [4.503, 9.165, 16.649], [3.621, 0.48, 11.816], [9.689, 9.49, 14.404], [9.248, 1.544, 12.073], [4.229, 1.878, 16.143], [5.871, 3.479, 12.471]]}, "structure_after_r2SCAN": {"cell_angstrom": [10.5, 10.5, 28.0], "elements": "O Si O O O O Si O O O Si O O Si O O Si Si Si O O Si O O O Si Si O Si O O O Si O O Si Si O O Si O Si O Si O O O O Si Si O O Si O O Si O O Si O O O O O O O Si O O O Si O O O Hf O O O O O Hf O O Hf O O Hf O O O Hf O O O Hf O O O Hf O Hf O O O O O O O O O O O Hf O O Hf Hf Hf O O Hf O O Hf Hf Hf Hf Hf Hf Hf O O O Hf Hf Hf O O O O O O Hf O O Be Be Be O Be O O Be Be O Be O O O Be Be O Be O Be O O Be", "tags": "010010001011001101110100101100110100100110001000000100100001011101101111112212221112112212212112212111222112122222112122222121222111111121111212111111111111111111111111", "positions_angstrom": [[7.891, 5.193, 6.337], [9.272, 2.033, 10.542], [6.822, 0.282, 8.067], [1.609, 0.13, 8.018], [1.874, 1.411, 10.271], [0.536, 1.276, 5.896], [8.693, 3.921, 7.002], [8.406, 7.182, 8.039], [4.671, -0.082, 13.998], [0.491, 7.145, 7.931], [8.958, 4.774, 10.054], [7.82, 1.881, 9.867], [2.058, 3.404, 5.388], [9.74, 7.282, 8.977], [9.876, 6.081, 10.051], [6.921, 8.677, 9.924], [4.563, 2.6, 8.276], [2.48, 7.147, 11.752], [3.6, 3.813, 10.795], [7.476, 5.192, 10.425], [5.439, 8.671, 7.771], [9.974, 8.315, 11.637], [3.94, 5.146, 5.249], [1.858, 6.798, 5.658], [2.951, 4.781, 9.681], [4.308, 0.776, 5.947], [5.994, 5.606, 10.715], [10.086, 9.484, 12.782], [6.03, 9.64, 8.921], [7.02, 7.79, 5.864], [5.865, 9.294, 12.244], [3.296, 8.337, 12.584], [7.302, 1.797, 8.333], [9.917, 8.572, 9.995], [4.41, 7.724, 5.503], [0.564, 7.515, 6.335], [6.856, 8.213, 11.476], [9.622, 7.086, 5.707], [4.414, 2.258, 5.199], [2.302, 1.433, 11.821], [0.867, 7.442, 11.872], [1.221, 1.483, 8.82], [6.127, 2.892, 8.374], [3.434, 6.524, 5.985], [5.117, 4.32, 11.27], [3.928, 3.719, 7.322], [5.436, 10.142, 5.59], [4.317, 1.161, 7.539], [8.194, 6.815, 6.458], [3.628, 3.622, 5.733], [8.135, 2.38, 7.049], [3.041, 5.684, 12.238], [0.884, 2.815, 6.317], [3.536, 6.479, 7.595], [10.158, 1.487, 9.282], [1.424, 10.497, 6.396], [8.848, 4.271, 8.562], [2.868, 0.084, 5.659], [5.616, 8.594, 6.154], [9.665, 3.596, 10.874], [0.703, 9.109, 6.077], [6.011, 6.835, 11.753], [2.845, 2.992, 11.963], [5.075, -0.03, 9.868], [10.112, 3.799, 6.228], [4.102, 2.512, 9.84], [3.596, 6.211, 9.167], [1.507, 2.741, 7.833], [5.198, 6.074, 9.404], [8.387, 7.877, 11.943], [4.282, 9.596, 12.631], [2.921, 7.308, 10.161], [0.664, 4.825, 16.956], [6.469, 5.335, 19.049], [10.003, 0.035, 21.178], [8.256, 9.419, 20.891], [9.904, 5.585, 19.083], [6.504, 9.097, 22.702], [8.254, 6.696, 20.699], [8.251, 1.446, 20.691], [7.038, 8.851, 16.462], [7.349, 3.664, 12.58], [8.317, 5.934, 16.728], [4.752, 7.95, 22.28], [10.104, 0.382, 18.973], [5.32, 9.914, 16.951], [1.252, 7.952, 22.283], [1.252, 4.173, 20.893], [6.489, 0.406, 19.083], [4.752, 9.42, 20.888], [8.252, 2.697, 22.277], [3.013, 2.552, 18.164], [8.253, 4.171, 20.891], [4.999, 3.945, 13.733], [8.12, 6.449, 18.598], [3.004, 1.404, 22.647], [3.007, 6.656, 22.656], [5.337, 7.55, 16.237], [6.503, 5.284, 21.182], [2.958, 0.064, 18.95], [5.31, 3.292, 15.582], [9.023, 2.828, 17.854], [4.75, 4.172, 20.892], [6.499, 6.656, 22.65], [6.502, 1.405, 22.645], [3.026, 5.247, 19.093], [7.902, 0.293, 16.685], [4.749, 6.697, 20.696], [9.962, 3.893, 14.636], [4.75, 1.446, 20.691], [9.999, 1.403, 22.65], [1.252, 9.421, 20.89], [3.002, 0.035, 21.176], [1.249, 6.699, 20.701], [7.397, 3.456, 15.486], [4.761, 4.374, 18.542], [8.254, 7.949, 22.282], [8.469, 2.756, 13.771], [3.001, 9.098, 22.703], [1.249, 1.448, 20.693], [4.751, 2.697, 22.277], [10.004, 9.096, 22.706], [10.0, 6.654, 22.659], [1.457, 1.273, 18.558], [10.002, 5.287, 21.185], [9.18, 4.214, 16.43], [1.251, 2.699, 22.279], [6.504, 0.034, 21.175], [3.001, 5.287, 21.184], [1.499, 8.187, 16.031], [7.079, 1.182, 14.228], [0.854, 6.857, 14.772], [0.738, 7.894, 17.821], [8.322, 1.132, 18.455], [1.282, 6.13, 18.44], [4.741, 0.968, 18.243], [6.502, 3.845, 22.705], [5.663, 2.727, 17.85], [8.179, 9.173, 14.822], [0.288, 9.599, 15.365], [1.311, 1.354, 16.522], [10.002, 3.844, 22.707], [1.816, 5.175, 15.306], [3.0, 3.845, 22.707], [1.272, 1.057, 12.937], [4.078, 0.058, 15.436], [0.343, 0.64, 15.493], [4.316, 6.306, 16.018], [9.612, 0.997, 14.542], [8.142, 0.348, 15.08], [5.586, 1.741, 12.094], [2.937, 3.514, 15.541], [4.859, 1.085, 10.866], [2.728, 2.285, 16.424], [3.647, 5.986, 14.648], [5.934, 0.856, 13.309], [3.186, 9.31, 15.879], [7.779, 8.301, 18.134], [4.971, 4.954, 16.664], [10.28, 0.61, 12.954], [4.035, 5.208, 13.431], [2.674, 6.477, 16.77], [4.435, 8.721, 16.53], [3.549, 0.328, 11.775], [9.649, 9.273, 14.328], [9.288, 1.422, 12.028], [4.163, 1.457, 16.121], [5.87, 3.286, 12.466]]}, "run_times": ["melt and quench of 2 cells with the learned potential PET-MAD, 64 runs (168 atoms): 2,757 to 4,748 s each on 4 vCPUs (AMD EPYC, Intel Xeon).", "r²SCAN relaxation, 128 runs (168 atoms): 110 to 756 s each on 16 vCPUs (AMD EPYC, Intel Xeon).", "HSE06 single point, 4 runs (168 atoms): 396 to 638 s each on 16 vCPUs (AMD EPYC, Intel Xeon)."]}